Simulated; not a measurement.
{"formula": "V7Al45", "space_group": "C2/m", "property": "relaxed structure and formation energy", "method": {"name": "r²SCAN", "program": "dft", "known_error": "On alloys and other crystals with few anions or none in our tests, it missed measured formation enthalpies by 0.05 eV per atom and volumes by 1.5% on average."}, "notes": ["A learned potential took the relaxation's first steps, and DFT finished it. No distortion of lower symmetry was looked for, except any that an order of spins or orbitals brings, so the crystal may be unstable against one.", "The hull is built from a list of measured and predicted phases of these elements, in the same method. Most of those were relaxed by a learned potential and then loosely by DFT, which in a few left the potential's cell as it was.", "In our tests the cohesive energies of 22 transition metals missed by 0.4 eV per atom on average, and a compound carries its elements' errors in proportion.", "The states at the Fermi level are averaged over about 0.1 eV.", "A label such as V1 counts that element's sites, in the structure's order.", "The formation energy is relative to bcc V and fcc Al.", "Our list of phases has no other structure of this formula, so none was compared."], "values": {"formation_energy_eV_per_atom": -0.164, "energy_above_hull_meV_per_atom": 17, "cohesive_energy_eV_per_atom": 3.9, "band_gap_eV": 0.0, "states_at_fermi_level_per_eV_per_atom": 0.38, "unenhanced_sommerfeld_coefficient_mJ_per_K2_per_mol_of_atoms": 0.89, "density_g_per_cm3": 3.17, "volume_Å3_per_atom": 15.84, "magnetic_order": "none", "dimensions_of_bonding": 3, "is_polar": false, "nearest_neighbours_Å": {"V–Al": 2.51, "Al–Al": 2.59}, "neighbours": {"V1 and V2": "12 Al at 2.51 to 2.89 Å [icosahedron]", "V3": "11 Al at 2.51 to 2.82 Å and 1 V at 2.56 Å [icosahedron]", "Al1": "4 V at 2.55 Å and 8 Al (2 at 2.59, 4 at 2.70 and 2 at 2.73 Å) [icosahedron]", "Al2, Al4, Al10 and Al14": "2 V at 2.51 to 2.59 Å and 10 Al at 2.69 to 2.94 Å", "Al3, Al12 and Al16": "10 Al at 2.67 to 2.95 Å and 1 V at 2.69 to 2.84 Å", "Al5": "1 V at 2.61 Å and 10 Al at 2.67 to 2.91 Å", "Al6": "10 Al at 2.68 to 3.08 Å and 3 V (2 at 2.73 and 1 at 2.84 Å)", "Al7": "3 V (1 at 2.53 and 2 at 2.64 Å) and 9 Al at 2.59 to 2.83 Å [icosahedron]", "Al8": "2 V at 2.69 Å and 10 Al at 2.78 to 2.97 Å", "Al9 and Al11": "11 Al at 2.70 to 3.20 Å and 2 V at 2.78 to 2.82 Å", "Al13": "1 V at 2.71 Å and 11 Al at 2.72 to 3.20 Å", "Al15": "10 Al at 2.76 to 3.08 Å and 2 V at 2.82 and 2.89 Å"}, "lowest_mixture_of_other_formulas": [{"formula": "VAl3", "space_group": "I4/mmm", "share_of_atoms": 0.538, "formation_energy_eV_per_atom": -0.336, "structure_is_from": "the Materials Project"}, {"formula": "Al", "share_of_atoms": 0.462}], "energy_above_that_mixture_meV_per_atom": 17}, "measured": ["Measured: density 3.099 g/cm³ (X-ray)."], "structure": {"cell": {"a": 20.714, "b": 7.551, "c": 11.014, "beta": 107.03}, "sites": [["V", "2a", 0, 0, 0], ["V", "4i", 0.2511, 0, 0.2402], ["V", "8j", 0.0856, 0.3307, 0.4185], ["Al", "2d", 0, 0.5, 0.5], ["Al", "4i", 0.0823, 0, 0.4417], ["Al", "4i", 0.0894, 0, 0.8474], ["Al", "4i", 0.1288, 0, 0.1135], ["Al", "4i", 0.2246, 0, 0.9934], ["Al", "4i", 0.2926, 0, 0.5099], ["Al", "4i", 0.375, 0, 0.3628], ["Al", "4i", 0.385, 0, 0.7731], ["Al", "4i", 0.4787, 0, 0.2434], ["Al", "8j", 0.0361, 0.1864, 0.2054], ["Al", "8j", 0.0452, 0.1944, 0.6229], ["Al", "8j", 0.0686, 0.3162, 0.9896], ["Al", "8j", 0.1645, 0.3064, 0.8548], ["Al", "8j", 0.1801, 0.1853, 0.3507], ["Al", "8j", 0.1899, 0.1867, 0.6195], ["Al", "8j", 0.2056, 0.3135, 0.1321]], "relaxed_in": "r²SCAN", "before_relaxation": {"source": "a calculated one from the Materials Project", "space_group": "C2/m", "cell": {"a": 20.701, "b": 7.542, "c": 11.008, "beta": 107.04}, "sites": [["V", "2a", 0, 0, 0], ["V", "4i", 0.2513, 0, 0.2402], ["V", "8j", 0.0855, 0.3311, 0.4186], ["Al", "2d", 0, 0.5, 0.5], ["Al", "4i", 0.0821, 0, 0.442], ["Al", "4i", 0.0892, 0, 0.8474], ["Al", "4i", 0.1291, 0, 0.1135], ["Al", "4i", 0.2247, 0, 0.9933], ["Al", "4i", 0.2928, 0, 0.5095], ["Al", "4i", 0.3753, 0, 0.3623], ["Al", "4i", 0.3846, 0, 0.773], ["Al", "4i", 0.4784, 0, 0.2431], ["Al", "8j", 0.0364, 0.1865, 0.2054], ["Al", "8j", 0.0453, 0.1941, 0.6232], ["Al", "8j", 0.0684, 0.3162, 0.9898], ["Al", "8j", 0.1649, 0.3066, 0.8554], ["Al", "8j", 0.1799, 0.1849, 0.3509], ["Al", "8j", 0.1902, 0.1862, 0.6202], ["Al", "8j", 0.2054, 0.3135, 0.132]]}}, "notes_on_the_results": {"notes": ["The relaxed crystal is itself among the listed phases, one from the Materials Project, and the Materials Project or the COD lists a sample in its space group.", "No lower state came from starting with parallel or opposed spins."]}, "run_times": {"relaxation_and_ground_state": ["The learned potential PET-OMat, first guess at the structure, which DFT may not use (52 atoms): 11 s on 4 vCPUs (AMD EPYC).", "r²SCAN single point, 12 runs: from 12 s (52 atoms, 48 k-points, light settings) to 8.0 min (52 atoms, 48 k-points, spin-polarised, light settings) on 16 vCPUs, summing to 25 min.", "r²SCAN relaxation (52 atoms, 50 k-points, 5 steps): 1.8 min on 16 vCPUs (AMD EPYC).", "r²SCAN single point with band energies (52 atoms, 72 k-points, bands at 86 k-points): 55 s on 16 vCPUs (AMD EPYC).", "Together these used 7.4 vCPU-hours."]}}